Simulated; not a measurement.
{"formula": "LaMnSb2", "space_group": "P4/nmm", "property": "magnetic ground state among collinear orders", "method": {"name": "r²SCAN+rVV10", "program": "dft", "known_error": "On metals of V to Ni other than oxides and halides in our tests, it told rightly whether a magnet has a net moment or is an antiferromagnet in 82 of 96, made strong magnets' net moments 14% too large on average, and gave moments to 13 of 22 that have no magnetic order. Its competing phases and elements may have used any of our builds. Put on one zero, their energies agreed within 0.13 meV per atom in nine of ten, but about one magnetic run in fifty ended in another state."}, "notes": ["The moments are spins alone, and a site's is that within a sphere whose radius is about 0.4 of its atom's shortest bond.", "The values with spin–orbit coupling rest on a further run, with no atom moved and the spins started along c. All the others leave it out.", "Plain r²SCAN's moments in the antiferromagnetic metals that we tested were about right where the measured ones are large, but 1 to 2 μB too high where those are about 2 μB or less. Plain r²SCAN also gives moments, small or large, to many metals that have no magnetic order."], "caution": "Some of these results are doubtful; see the notes after them.", "structure": {"origin_choice": 2, "cell": {"a": 4.352, "c": 11.139}, "sites": [["La", "2c", 0.25, 0.25, 0.2713], ["Mn", "2a", 0.75, 0.25, 0], ["Sb", "2b", 0.75, 0.25, 0.5], ["Sb", "2c", 0.25, 0.25, 0.8393]], "relaxed_in": "r²SCAN+rVV10", "starting_structure": "a calculated one from the Open Quantum Materials Database"}, "values": {"magnetic_order": "antiferromagnetic", "kind_of_order_is_decided_in_this_method": false, "net_moment_μB_per_formula_unit": 0.0, "site_moments_μB": {"Mn": [4.15, -4.15]}, "with_spin_orbit": {"sizes_of_spin_moments_μB": {"Mn": 4.15}}, "without_it_on_the_same_k_points": {"sizes_of_spin_moments_μB": {"Mn": 4.15}}, "list_of_orders": [{"order": "parallel spins", "energy_meV_per_magnetic_atom": 0}, {"order": "the ground state's order (spins opposed in none of the Mn–Mn pairs at 3.08 Å and all at 11.14 Å)", "energy_meV_per_magnetic_atom": 8.1}, {"order": "spins opposed in 1/4 of the Mn–Mn pairs at 3.08 Å and none at 11.14 Å", "energy_meV_per_magnetic_atom": 31}, {"order": "spins opposed in half of the Mn–Mn pairs at 3.08 Å and all at 11.14 Å", "energy_meV_per_magnetic_atom": 41}, {"order": "spins opposed in all of the Mn–Mn pairs at 3.08 Å and all at 11.14 Å", "energy_meV_per_magnetic_atom": 92}]}, "ground_state": {"method": "r²SCAN+rVV10", "program": "dft", "energy_above_hull_meV_per_atom": 16}, "notes_on_the_results": {"notes": ["By their coarse meshes of k-points, the list's energies can be several meV off.", "The magnetic order is undecided, since the lowest states are too close to rank with confidence. One of them has a net moment of 4.3 μB per formula unit, and the values are for another. Spins are parallel out to 11.09 Å, and opposed in all of the Mn–Mn pairs at 11.14 Å and in all at 11.56 Å. The spins form alternating (001) layers, 11.1 Å apart.", "This is the lowest state found from nine collinear starts. The list's distances and energies, per Mn, are from rougher runs with fewer k-points, on the structure relaxed from parallel spins. With the full k-points, and relaxed only where that promised a gain, this state lies 1.0 meV per Mn below parallel spins. Relaxing this order promised next to no gain, so its structure is the one to which the parallel start relaxed. The list leaves out further states, from +45 up."]}}